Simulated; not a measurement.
{"formula": "GaP", "space_group": "P6_3mc", "property": "point defect", "of": {"defect": "Zn on Ga's site"}, "method": {"name": "r²SCAN supercell at one k-point, searched from several starting structures in PBEsol, corrected for its size, and set against HSE06's band edges", "program": "VASP 6.6.1, with our DFT code for the band edges and the permittivity, and pydefect 0.10.1 for the correction", "known_error": "Twenty-four acceptors' levels were 0.26 eV from measured ones on average, and mostly too deep; formation energies were 0.5 eV off for Schottky and Frenkel pairs, nearly all in halides, and a like calculation of neutral oxygen vacancies was 0.8 eV off."}, "notes": ["Charges from +1 to −1 were calculated, in a supercell of 48 atoms whose images lie 10.0 Å apart. There, at one mean-value k-point, away from Γ, VASP relaxed seven defect structures with PBEsol, and then, with r²SCAN, the best at each charge that the defect held. A relaxation stops, often at its first step in the second functional, once it is predicted to gain under 4 meV more in the first or 8 meV in the second, and that gain is counted. One that runs out of steps may have up to 50 meV left. The size correction (after Kumagai and Oba) uses a static permittivity of 10.9 to 11.6 by axis.", "Only the nearest neighbours are listed, so longer bonds may be left out.", "The remaining notes are on the crystal's structure and ground state.", "The gap in r²SCAN is typically 20 to 30% too narrow, by our tests."], "caution": "Some of these results are doubtful; see the notes after them.", "values": {"host_band_gap_eV": 2.17, "stable_charges": [0, -1], "transition_levels": [{"charges": "0/-1", "above_valence_band_eV": 0.06, "below_conduction_band_eV": 2.11, "kind": "shallow acceptor"}], "formation_energy_with_fermi_level_at_valence_band_top_eV": {"0": 0.8, "-1": 0.86}, "formation_energy_with_fermi_level_in_mid_gap_eV": -0.23, "growth_for_these_energies": {"favours_the_defect": "most", "chemical_potentials_from_elements_at_0_K_eV": {"Zn": -0.2, "Ga": -0.63}, "in_equilibrium_with": ["solid ZnP₂ from the Materials Project", "solid Zn₃P₂ from the Materials Project"]}}, "measured": ["Measured on GaP (F-43m): defect level above the valence band 0.07 eV (for Zn, acceptor).", "Measured on GaP (zincblende, F-43m): defect level above the valence band 0.0697 eV (for Zn, acceptor, Ga site).", "Measured on GaP (F-43m): defect level above the valence band 70 meV (for Zn, acceptor, isolated, approximate).", "Measured on GaP (phase not stated): defect level above the valence band 69.7 meV (for Zn, 20 K, acceptor, Ga site, infrared absorption).", "Measured on GaP (F-43m): defect level above the valence band 69.7 meV (for Zn, acceptor)."], "structure": {"cell": {"a": 3.844, "c": 6.334}, "sites": [["Ga", "2b", "1/3", "2/3", 0], ["P", "2b", "1/3", "2/3", 0.3739]], "relaxed_in": "r²SCAN", "starting_structure": "a calculated one from the Open Quantum Materials Database"}, "ground_state": {"method": "r²SCAN", "program": "our DFT code", "energy_above_hull_meV_per_atom": 10, "magnetic_order": "none"}, "notes_on_the_results": {"notes": ["Aligned by the mean electrostatic potential, HSE06's valence-band top lies 0.24 eV below r²SCAN's, and its conduction-band bottom 0.19 eV above r²SCAN's, whose gap is 1.73 eV with the supercell's settings. Unless it is said below, a deep level stays put while those edges move, so its depth changes by that edge's shift.", "The level (0/−1) is shallow: no deeper state of its hole was found by a search that began in PBEsol, and a hydrogen-like model with a calculated band mass of 0.54 free-electron masses binds it by roughly 0.059 eV.", "At a charge of −1, it has 4 P at 2.35 Å, where Ga had 4 P at 2.36 Å.", "With the Fermi level at the valence-band top, the formation energy is 2.10 eV at a charge of +1. By these runs that charge is never stable, and in a larger cell the defect may not keep it.", "With the Fermi level less than 1.31 eV below the conduction-band bottom its energy is below zero, so it would form until it had pushed the Fermi level back.", "The remaining notes are on the crystal's structure and ground state.", "The crystal lies 10 meV per atom above another structure of this formula, a measured one (COD 9008846) in space group F-43m."]}, "run_times": {"this_property": ["Our DFT code, r²SCAN single point (4 atoms, 144 k-points): 5 s on 4 vCPUs (Intel Xeon Platinum 8375C).", "Our DFT code, HSE06 single point with band energies (4 atoms, 144 k-points, bands at 2 k-points): 13 s on 16 vCPUs (AMD EPYC).", "Our DFT code, r²SCAN single point with band energies (4 atoms, 320 k-points, bands at 4 k-points): 5 s on 4 vCPUs (AMD EPYC).", "Our DFT code, r²SCAN DFPT Γ-point phonons, permittivity and Born charges with their ground state (4 atoms, 245 k-points, 600-point k-mesh for the density and further k-points of its own for the field's response): 34 s on 4 vCPUs (AMD EPYC).", "pydefect, finite-size charge corrections, 6 runs: 1 to 3 s each on 4 vCPUs (AMD EPYC), summing to 12 s.", "Its runs, timed or not, include those on the perfect crystal, and any on an element, but not those behind its hull of competing phases."]}}